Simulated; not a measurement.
{"formula": "TlAg2CdCl8", "space_group": "P2/m", "property": "relaxed structure and formation energy", "method": {"name": "r²SCAN+rVV10", "program": "dft", "known_error": "On compounds with a large volume per atom in our tests, it missed measured formation enthalpies by 0.06 eV per atom and volumes by 1.7% on average. Its competing phases and elements may have used any of our builds. Put on one zero, their energies agreed within 0.13 meV per atom in nine of ten, but about one magnetic run in fifty ended in another state."}, "notes": ["A learned potential took the relaxation's first steps, and DFT finished it. No distortion of lower symmetry was looked for, except any that an order of spins or orbitals brings, so the crystal may be unstable against one.", "The values with spin–orbit coupling rest on a further run, with no atom moved and the spins started along c. All the others leave it out.", "The hull is built from a list of measured and predicted phases of these elements, in the same method. Most of those were relaxed by a learned potential and then loosely by DFT, which in a few left the potential's cell as it was.", "In our tests the cohesive energies of 22 transition metals missed by 0.4 eV per atom on average, and a compound carries its elements' errors in proportion.", "Without spin–orbit coupling, which lowers free atoms of Tl, Pb, Bi and Po, the cohesive energy is too high.", "A label such as Cl1 counts that element's sites, in the structure's order.", "The formation energy is relative to hcp Tl, fcc Ag, hcp Cd and Cl₂ molecules.", "Our list of phases has no other structure of this formula, so none was compared.", "Its gap is called direct or indirect in the zone of the magnetic cell, which is twice as large as the crystal's primitive cell and folds its bands.", "r²SCAN+rVV10 can choose the wrong magnetic order, or give one to a crystal that really has none."], "caution": "Some of these results are doubtful; see the notes after them.", "values": {"formation_energy_eV_per_atom": -0.916, "energy_above_hull_meV_per_atom": 21, "cohesive_energy_eV_per_atom": 2.63, "band_gap_eV": 0.28, "gap_is_direct": false, "least_direct_gap_eV": 0.29, "density_g_per_cm3": 4.53, "volume_Å3_per_atom": 24.91, "magnetic_order": "antiferromagnetic", "kind_of_order_is_decided_in_this_method": true, "net_moment_μB_per_formula_unit": 0.0, "formation_energy_with_spin_orbit_eV_per_atom": -0.907, "band_gap_with_spin_orbit_eV": 0.28, "dimensions_of_bonding": 3, "is_polar": false, "nearest_neighbours_Å": {"Ag–Cl": 2.53, "Tl–Cl": 2.59, "Cd–Cl": 2.62}, "neighbours": {"Tl": "6 Cl (4 at 2.59 and 2 at 2.69 Å) [TlCl₆ octahedron, angles 86 to 94°]", "Ag": "6 Cl (2 at 2.53, 2 at 2.55 and 2 at 2.89 Å) [AgCl₆ octahedron, uneven bonds, angles 80 to 98°]", "Cd": "6 Cl (4 at 2.62 and 2 at 2.64 Å) [CdCl₆ octahedron, angles 85 to 95°]", "Cl1": "2 Ag at 2.55 Å and 1 Tl at 2.69 Å", "Cl2": "2 Ag at 2.53 Å and 1 Cd at 2.64 Å", "Cl3": "1 Tl at 2.59 Å, 1 Cd at 2.62 Å and 1 Ag at 2.89 Å"}, "shortest_distances_of_other_pairs_Å": {"Ag–Ag": 3.74, "Tl–Cd": 3.82}, "lowest_mixture_of_other_formulas": [{"formula": "TlCl3", "space_group": "C2/m", "share_of_atoms": 0.333, "formation_energy_eV_per_atom": -0.939, "structure_is_from": "the Materials Project"}, {"formula": "CdCl2", "space_group": "R-3m", "share_of_atoms": 0.25, "formation_energy_eV_per_atom": -1.429, "structure_is_from": "the Materials Project"}, {"formula": "Ag3Cl5", "space_group": "C2/m", "share_of_atoms": 0.222, "formation_energy_eV_per_atom": -0.621, "structure_is_by_analogy": true}, {"formula": "Ag3Cl4", "space_group": "P-1", "share_of_atoms": 0.194, "formation_energy_eV_per_atom": -0.66, "structure_is_by_analogy": true}], "energy_above_that_mixture_meV_per_atom": 21}, "structure": {"cell": {"a": 6.074, "b": 7.645, "c": 6.457, "beta": 94.46}, "sites": [["Tl", "1a", 0, 0, 0], ["Ag", "2l", 0.5, 0.2555, 0.5], ["Cd", "1b", 0, 0.5, 0], ["Cl", "2m", 0.2675, 0, 0.3514], ["Cl", "2n", 0.2567, 0.5, 0.3498], ["Cl", "4o", 0.2337, 0.2469, 0.8526]], "relaxed_in": "r²SCAN+rVV10", "before_relaxation": {"source": "a calculated one from the Alexandria database", "space_group": "P2/m", "cell": {"a": 6.394, "b": 7.744, "c": 6.731, "beta": 96.5}, "sites": [["Tl", "1a", 0, 0, 0], ["Ag", "2l", 0.5, 0.2527, 0.5], ["Cd", "1b", 0, 0.5, 0], ["Cl", "2m", 0.2847, 0, 0.3414], ["Cl", "2n", 0.2797, 0.5, 0.3389], ["Cl", "4o", 0.2115, 0.2466, 0.849]]}}, "notes_on_the_results": {"notes": ["Through its 6 Cl, Tl shares edges with 2 Cd, and corners with 8 Ag. Through its 6 Cl, Ag shares edges with 2 Ag, and corners with 4 Tl and 4 Cd. Through its 6 Cl, Cd shares edges with 2 Tl, and corners with 8 Ag.", "The crystal's strongest bonds, judged by their lengths, formed layers before its relaxation, and now form a three-dimensional network. A bond that joins them, Ag–Cl, has shortened from 3.15 to 2.89 Å.", "Spin–orbit coupling changes the gap by at most a third, and on average narrows the direct gaps by under a third of the least one, so the bands are taken not to be inverted by it.", "In r²SCAN+rVV10, a gap as narrow as this crystal's is often half the real one, or less."]}, "run_times": {"relaxation_and_ground_state": ["The learned potential PET-MAD, first guess at the structure, which DFT may not use (12 atoms): 12 s on 4 vCPUs (AMD EPYC).", "r²SCAN+rVV10 single point, 2 runs (12 atoms): 13 s (60 k-points, light settings) and 19 s (36 k-points, spin-polarised) on 4 vCPUs (AMD EPYC).", "r²SCAN+rVV10 single point, 26 runs (spin-polarised): from 5 s (12 atoms, 72 k-points, light settings) to 48 s (24 atoms, 36 k-points, light settings) on 16 vCPUs, summing to 6.5 min.", "r²SCAN+rVV10 relaxation, 2 runs (spin-polarised): 19 s (12 atoms, 60 k-points, 8 steps) and 24 s (24 atoms, 36 k-points, 6 steps) on 16 vCPUs (AMD EPYC).", "r²SCAN+rVV10 single point with band energies, 3 runs (24 atoms, spin-polarised): from 14 s (3×3×3 k-mesh, bands at 12 k-points) to 74 s (200 k-points, bands at 95 k-points) on 16 vCPUs (AMD EPYC), summing to 2.3 min.", "r²SCAN+rVV10+SOC single point with band energies, 2 runs (24 atoms, 3×3×3 k-mesh): 42 s (with a search for the band edges over many further k-points) and 49 s (bands at 12 k-points) on 16 vCPUs.", "Together these used 3.0 vCPU-hours."]}}